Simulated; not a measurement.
{"formula": "ZrSi2O6", "space_group": "C2/c", "property": "point defect", "of": {"defect": "P on Si's site"}, "method": {"name": "HSE06 supercell at one k-point, with the atoms held where r²SCAN left them after a search in PBEsol, and corrected for its size", "program": "VASP 6.6.1, with our DFT code for the band gap and the permittivities, and pydefect 0.10.1 for the correction"}, "notes": ["Charges from +1 to −3 were calculated, in a supercell of 72 atoms whose images lie 9.9 Å apart. There, at one mean-value k-point, away from Γ, VASP relaxed 23 defect structures with PBEsol, and then, with r²SCAN, the best at each charge that the defect held. A relaxation stops, often at its first step in the second functional, once it is predicted to gain under 4 meV more in the first or 8 meV in the second, and that gain is counted. One that runs out of steps may have up to 50 meV left. The size correction (after Kumagai and Oba) uses a static permittivity of 6.6 to 8.1 by axis.", "Only the nearest neighbours are listed, so longer bonds may be left out.", "The remaining notes are on the crystal's structure and ground state.", "The gap in r²SCAN is typically 20 to 30% too narrow, by our tests."], "caution": "Some of these results are doubtful; see the notes after them.", "structure": {"cell": {"a": 9.901, "b": 9.202, "c": 5.373, "beta": 109.2}, "sites": [["Zr", "4e", 0, 0.1175, 0.25], ["Si", "8f", 0.2011, 0.4208, 0.2432], ["O", "8f", 0.1228, 0.0643, 0.6418], ["O", "8f", 0.1447, 0.2553, 0.2124], ["O", "8f", 0.1442, 0.4998, 0.9595]], "relaxed_in": "r²SCAN", "starting_structure": "a calculated one from the Alexandria database"}, "values": {"host_band_gap_eV": 6.79, "stable_charges": [1, 0, -1], "further_charges_may_be_stable": true, "transition_levels": [{"charges": "+1/0", "above_valence_band_eV": 5.71, "below_conduction_band_eV": 1.07}, {"charges": "0/-1", "above_valence_band_eV": 5.8, "below_conduction_band_eV": 0.99}]}, "ground_state": {"method": "r²SCAN", "program": "our DFT code", "energy_above_hull_meV_per_atom": 58, "magnetic_order": "none"}, "notes_on_the_results": {"notes": ["VASP then ran HSE06 on five of the defect's structures and on the perfect cell, with the atoms held. Those are the states that were stable in r²SCAN or might become so, and the hybrid hasn't tested any other charge. The valence-band top is the perfect cell's highest level, moved by r²SCAN's step from its k-point to the true top, and the gap of 6.8 eV is HSE06's by our DFT code.", "A charge of −2 isn't counted, since in r²SCAN the last carrier at −2 lies on the host, and is repelled by the defect.", "As the Fermi level rises through the gap, the defect's charge seems to go from +1 to 0, then −1, then −2. (+1/0) lies 5.71 eV above the valence-band top and 1.07 eV below the conduction-band bottom. (0/−1) lies 5.80 eV above the valence-band top and 0.99 eV below the conduction-band bottom. (−1/−2) isn't settled, and came out 6.52 eV above the valence-band top and 0.26 eV below the conduction-band bottom.", "Counting from the valence-band top, the study from r²SCAN's energies, in the same gap, has (+1/0) at 5.03 eV; (0/−1) unsettled at 6.41 eV; (−1/−2) at 6.45 eV. That study's energy at a charge of 0 isn't plain r²SCAN's, whose self-interaction tends to spread a carrier. The trapped electron's energy is taken from its orbital, as calculated in the same structure without that carrier. Not all of that study's levels are settled.", "At a charge of +1, it has 4 O at 1.52 to 1.55 Å, where Si had 4 O at 1.61 to 1.65 Å. At a charge of 0, with one unpaired electron and 76% of the atoms' spin on one Zr, it has 4 O at 1.48 to 1.56 Å, where Si had 4 O at 1.61 to 1.65 Å. At a charge of −1, it has 3 O at 1.57 to 1.63 Å, where Si had 4 O at 1.61 to 1.65 Å (of which 1 O is now 2.51 Å away), and lies 0.4 Å off the site, and one O atom has moved 0.9 Å away from the defect's site. At a charge of −2, with one unpaired electron and 89% of the atoms' spin on two Zr, it has 3 O at 1.54 to 1.64 Å, where Si had 4 O at 1.61 to 1.65 Å (of which 1 O is now 2.54 Å away), and lies 0.4 Å off the site, and one O atom has moved 0.9 Å away from the defect's site.", "With self-interaction taken out, the study in r²SCAN traps an electron 1.75 eV from the conduction-band bottom, at a charge of 0. Methods can differ by half an eV or more on such a carrier, even on one structure.", "At a charge of +1 at least one starting structure didn't settle, or rearranged the whole cell, and is left out. That near the conduction-band bottom, and at so high a charge, (−1/−2) may not lie in the gap at all, given the error of the correction for the cell's size.", "The charge 0 is stable by only 0.04 eV, which is within this method's error, so it may not be stable at all. In the study in r²SCAN, the last electron at a charge of −1 is bound hardly more deeply, if at all, than one that traps itself in the perfect crystal, which gains 0.96 eV with its self-interaction avoided. So it may belong or pass to the host, and that charge may not be stable. HSE06 often makes so wide a gap too narrow, by a few tenths of an eV or, in the widest, by over 2 eV, so levels may lie further from one edge or both than is given, and one just inside the true gap may be missed."], "on_the_method": {"known_error": "Twenty donors' levels were 0.13 eV from measured ones on average, but the eight deeper than 0.1 eV were 0.3 off and the worst 1.2."}}, "run_times": {"this_property": ["Our DFT code, r²SCAN single point (18 atoms, 45 k-points): 8 s on 4 vCPUs (Intel Xeon 6975P-C).", "Our DFT code, HSE06 single point with band energies (18 atoms, 24 k-points, bands at 3 k-points): 52 s on 16 vCPUs (Intel Xeon).", "Our DFT code, r²SCAN single point with band energies (18 atoms, 90 k-points, bands at 4 k-points): 53 s on 4 vCPUs (AMD EPYC 7R43).", "Our DFT code, r²SCAN DFPT Γ-point phonons, permittivity and Born charges with their ground state (18 atoms, 45 k-points, further k-points of its own for the field's response): 26 s on 16 vCPUs (AMD EPYC).", "pydefect, finite-size charge corrections, 35 runs: 2 to 3 s each on 4 vCPUs, summing to 81 s.", "Its runs, timed or not, include those on the perfect crystal, and the semilocal search for the defect's structures."]}}